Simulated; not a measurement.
{"formula": "SrZrO3", "space_group": "Pnma", "property": "a calculation that gave no result", "of": {"calculation": "a search for hops in a learned potential", "settings": {"ion": "Sr", "by": "interstitial"}}, "method": {"name": "a search for hops in a learned potential, for the crystal as relaxed in r²SCAN", "program": "UPET 0.3.1, and the DFT code"}, "notes": ["The remaining notes are on the crystal's structure and ground state.", "The gap in r²SCAN is typically 20 to 30% too narrow, by our tests."], "structure": {"cell": {"a": 5.84, "b": 8.209, "c": 5.793}, "sites": [["Sr", "4c", 0.0306, 0.25, 0.4933], ["Zr", "4a", 0, 0, 0], ["O", "4c", 0.4812, 0.25, 0.5745], ["O", "8d", 0.2145, 0.5393, 0.7143]], "relaxed_in": "r²SCAN", "starting_structure": "a measured one from the Crystallography Open Database"}, "ground_state": {"method": "r²SCAN", "program": "dft", "energy_above_hull_meV_per_atom": 0, "magnetic_order": "none"}, "notes_on_the_results": {"notes": ["No barrier is given for interstitial Sr, since the search in the learned potential failed to reach the saddle of a hop that may decide the barrier, and a second search, in PET-OMat, gave no sound path either. So DFT had no sound path to calculate. The search ran in the learned potential PET-MAD, in a supercell of 80 atoms that repeats every 11.6 Å, with the crystal's lattice held. The interstitial and its saddles were then relaxed again in a cell of 320 atoms (16.4 Å), whose energies are given. The potential has no notion of charge. The interstitial can rest in several forms. Form A is at (0.16, 0.75, 0.35), with 6 O at 2.32 to 2.61 Å, 2 more O at 2.89 Å and 4 Zr at 3.09 to 3.13 Å. Form B, which is 0.53 eV higher, is a pair of Sr atoms 2.59 Å apart that share one Sr site. Energies are counted from the interstitial's lowest form. The interstitial's lowest hops are one from form A to form B, in which 2 atoms move together, by 1.78 and 1.31 Å, with its saddle at 0.80 eV (1.15 in the smaller cell); one from form B to form B, in which 3 atoms move together, by 1.53, 1.31 and 1.31 Å, at 1.24 eV. Of 12 candidate hops, 3 were followed to a saddle, and 1 of those proved to be several hops in a row. As the potential relaxes them, without DFT, the hops that it followed to a saddle cross the crystal along b at 1.24 eV, which is at best an upper limit. That figure doesn't count as a value. Halfway along, and roughly relaxed by the potential in the smaller cell, one hop whose saddle wasn't reached lies at 0.09 eV. The search broke down there, so that is no result. The search was then repeated with PET-OMat as the potential. As the potential relaxes them, without DFT, the hops that it followed to a saddle cross the crystal along b at 1.26 eV, which is at best an upper limit. That figure doesn't count as a value. Halfway along, and roughly relaxed by the potential in the smaller cell, one hop whose saddle wasn't reached lies at 0.90 eV. The search broke down there, so that is no result. Its band had its highest image at 5.82 eV when given up, which is no result either. Every barrier, place, length and energy here, but the perfect crystal's, comes from structures that the learned potential relaxed and DFT didn't. Fixed settings of the search for hops, unless a run says otherwise: BFGS relaxes the defect's forms to 0.015 eV/Å or for 150 steps, whichever comes first. A band starts with 5 to 9 images between its ends, and has springs of 1 eV/Å² and the improved tangent. FIRE moves it to 0.3 eV/Å or for 25 steps, and then, with its top image climbing and looser limits for the others, to 0.04 eV/Å or for 80 steps. A band that passes a resting place is split there. A top image that hasn't settled is then moved on its own, by BFGS. A hop is given up if its ends relax to other places, if over 0.12 eV/Å is left on its top image, or if an atom jumps over 2.2 Å between images. In a larger cell BFGS relaxes each form and saddle to 0.01 eV/Å or for 110 steps, with a saddle kept from moving along its band. Any band still running 120 minutes into the search is stopped, and so is any relaxation at 180 minutes. Within one search, any second potential only recalculates the energies, with no atom moved, and its figures aren't given here."]}, "run_times": {"this_calculation": ["The learned potential PET-MAD, relaxations and nudged elastic bands for an interstitial's hops (81 atoms, at least 3 paths, minima and saddles relaxed again with 321 atoms): 26 min on 16 vCPUs (AMD EPYC).", "The learned potential PET-OMat, relaxations and nudged elastic bands for an interstitial's hops (81 atoms, at least 7 paths, minima and saddles relaxed again with 321 atoms): 40 min on 16 vCPUs (AMD EPYC).", "Together these used 18 vCPU-hours."]}}